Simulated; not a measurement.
{"material": "amorphous Si₆₃Y₃₇ oxynitride with 32% N", "family": "silicate glasses and oxynitrides", "design": {"base": "Si", "second": "Y", "second_percent": 37, "third": null, "third_percent": 0, "fourth": null, "fourth_percent": 0, "nitrogen": 32}, "nominal_atomic_percent": {"N": 19.52, "O": 41.49, "Si": 24.56, "Y": 14.43}, "method": "One cell of this glass, which learned potentials quenched from the melt and DFT then relaxed. One cell's values scatter about the glass's. Springs kept the hot anions from pairing. So fast a quench leaves more disorder than a real glass has, and the composition may really crystallise or unmix. VASP then calculated the cells in r²SCAN+rVV10 at one k-point, without spin. A cell counts as relaxed if no force is over 0.15 eV/Å. A learned potential proposes how the ions follow a strain or a field, and directions in which it slides are pinned. That can leave one cell's modulus a fifth too high. The moduli are Voigt's averages, an upper bound. Neighbours are counted within 1.32 times the cation's usual distance to its three nearest anions, and their means are over the cations. The mean bond length averages each kind of bond's median. The formation energy is from the elements' crystals and molecules, whose runs had their own cutoff and k-meshes, with no correction. The electrons' responses are plain r²SCAN's. The spectrum is of independent electrons on a finer mesh, with the empty bands raised by HSE06's shift. Tauc's line is fitted where α is 30,000 to 200,000 per cm, and no gap is given where it ends well below the cells' lowest transitions. The index is at 633 nm, from ε∞ in a finite field, with that spectrum's dispersion.", "check_against_measurements": {"summary": "Against measurements on dense films and bulk glasses of oxides and oxynitrides, this method's mean error, and its root-mean-square error in a change, were: density 1% low and 5% (45 cases); Young's modulus 18% low and 21% (29 cases); index 1% high and 3% (34 cases); dielectric constant κ 3% low and 37% (76 cases); Tauc gap 13% low and 23% (31 cases, and 1 with no value). Over amorphous materials of all sorts, they were 1% high and 2% for 50 bond lengths, and 1% high and 13% for 53 coordination numbers. No formation energy or thermal conductivity was compared.", "properties": {"density": {"bar": "met", "least_change_taken_as_resolved": "12%"}, "Young's modulus": {"bar": "missed, with an error in a change of 21% (23% among films), against a bar of 11% and 64% for predicting no change", "least_change_taken_as_resolved": "26%"}, "refractive index": {"bar": "missed, with an error in a change of 4.1% among films, against a bar of 3.5% and 19% for predicting no change", "least_change_taken_as_resolved": "7%"}, "dielectric constant κ": {"bar": "missed, with an error in a change of 37% (45% among films), against a bar of 15% and 90% for predicting no change", "least_change_taken_as_resolved": "45%"}, "Tauc gap": {"bar": "missed, with an error in a change of 23%, against a bar of 9% and 39% for predicting no change", "least_change_taken_as_resolved": "26%"}, "mean bond length": {"bar": "missed, with an error in a change of 2.7% among films, against a bar of 2% and 22% for predicting no change", "least_change_taken_as_resolved": "4%"}, "mean coordination number": {"bar": "missed, with an error in a change of 13% (15% among films), against a bar of 10% and 69% for predicting no change", "least_change_taken_as_resolved": "17%"}}}, "atoms_in_the_cell": {"N": 19, "O": 42, "Si": 24, "Y": 15}, "density_g_per_cm3": 3.826, "youngs_modulus_gpa": 116.028, "mean_coordination": 5.0, "mean_bond_length_angstrom": 2.027, "formation_energy_ev_per_atom": -2.716, "static_dielectric_constant": 12.547, "refractive_index": 1.884, "tauc_gap_ev": 4.778, "bulk_modulus_gpa": 91.88, "shear_modulus_gpa": 44.988, "electronic_dielectric_constant": 3.457, "hse06_gap_between_levels_at_gamma_ev": 4.59, "failures": [], "structure_from_the_learned_potential": {"cubic_cell_side_angstrom": 10.873, "positions_angstrom": {"N": [[10.395, 5.981, 5.351], [8.459, 7.756, 9.4], [7.834, 0.196, 2.602], [9.891, 1.606, 1.177], [5.764, 8.554, 6.766], [4.358, 1.579, 9.068], [1.114, 6.969, 2.15], [7.486, 1.022, 10.771], [0.811, 4.881, 0.2], [3.083, 7.685, 0.125], [6.098, 10.01, 4.292], [7.007, 0.824, 8.027], [10.107, 4.908, 2.554], [2.32, 0.416, 10.837], [10.679, 0.833, 6.237], [5.341, 2.87, 6.822], [9.106, 9.669, 0.77], [6.106, 5.783, 7.722], [7.177, 1.929, 4.744]], "O": [[8.904, 10.261, 8.964], [3.717, 7.327, 2.83], [10.712, 3.482, 6.606], [2.091, 2.42, 5.85], [7.105, 6.558, 5.598], [2.224, 9.303, 2.286], [9.157, 7.358, 3.462], [6.433, 6.122, 2.954], [5.631, 7.814, 10.026], [8.538, 10.695, 5.235], [0.139, 2.574, 4.135], [10.744, 10.215, 3.681], [5.32, 4.955, 0.74], [10.564, 5.696, 8.053], [1.856, 5.243, 6.795], [2.982, 4.977, 3.825], [2.874, 3.099, 0.791], [4.433, 1.975, 4.245], [2.228, 1.162, 2.468], [0.114, 8.948, 9.754], [8.225, 4.782, 4.242], [5.239, 9.164, 1.366], [7.52, 6.524, 0.85], [7.86, 3.95, 7.17], [1.244, 2.849, 9.497], [3.661, 9.56, 5.004], [10.561, 9.107, 5.969], [2.345, 7.178, 5.167], [4.823, 6.503, 5.051], [6.001, 3.777, 9.256], [7.372, 3.817, 1.631], [1.564, 7.809, 7.707], [3.901, 6.757, 7.389], [4.576, 1.254, 1.403], [8.616, 5.015, 9.823], [9.29, 1.936, 8.795], [5.772, 4.218, 4.629], [4.922, 0.2, 6.685], [2.327, 0.235, 8.148], [2.976, 4.665, 9.433], [10.072, 6.763, 0.373], [4.36, 9.86, 9.687]], "Si": [[8.572, 0.454, 1.113], [0.14, 5.794, 1.474], [5.425, 1.345, 7.728], [0.205, 5.117, 6.614], [7.304, 0.311, 4.176], [6.317, 4.09, 7.699], [5.105, 9.74, 5.703], [6.66, 5.285, 1.551], [2.531, 7.769, 1.752], [9.372, 9.078, 10.072], [3.48, 6.435, 4.144], [3.3, 0.267, 9.461], [5.478, 6.892, 6.552], [8.624, 6.458, 10.511], [10.152, 10.476, 5.171], [4.506, 8.654, 10.861], [0.489, 2.256, 5.678], [2.01, 3.893, 10.506], [2.427, 6.817, 6.778], [3.015, 1.455, 1.05], [6.723, 5.49, 4.438], [5.661, 2.653, 5.046], [9.506, 5.791, 3.898], [8.146, 0.884, 9.259]], "Y": [[5.841, 2.597, 0.209], [9.025, 2.888, 2.936], [2.806, 2.839, 7.871], [0.576, 10.701, 1.512], [0.614, 9.935, 7.79], [1.056, 6.899, 9.726], [8.451, 6.134, 7.458], [2.534, 2.959, 3.738], [6.537, 9.284, 8.649], [4.128, 10.407, 3.047], [7.43, 8.711, 2.37], [10.008, 3.261, 10.34], [4.834, 5.824, 9.643], [0.438, 8.028, 4.108], [8.557, 1.92, 6.629]]}}, "structure_relaxed_by_dft": {"cubic_cell_side_angstrom": 10.853, "positions_angstrom": {"N": [[10.293, 5.954, 5.474], [8.478, 7.73, 9.384], [7.852, 0.354, 2.596], [9.91, 1.624, 1.106], [5.76, 8.546, 6.765], [4.197, 1.548, 8.874], [1.097, 7.031, 2.039], [7.474, 1.091, 10.739], [0.801, 4.802, 0.278], [3.167, 7.701, 0.135], [6.16, 9.97, 4.25], [6.958, 0.864, 7.996], [10.165, 4.896, 2.673], [2.285, 0.416, 10.717], [10.733, 0.769, 6.257], [5.288, 2.902, 6.766], [9.012, 9.665, 0.795], [6.046, 5.774, 7.722], [7.133, 1.945, 4.766]], "O": [[8.844, 10.235, 8.974], [3.692, 7.272, 2.837], [10.675, 3.413, 6.597], [2.134, 2.433, 5.873], [7.073, 6.532, 5.619], [2.288, 9.325, 2.261], [9.146, 7.321, 3.503], [6.432, 6.162, 2.979], [5.704, 7.828, 10.04], [8.57, 10.755, 5.199], [0.165, 2.491, 4.157], [10.747, 10.175, 3.653], [5.304, 4.968, 0.78], [10.515, 5.522, 8.15], [1.836, 5.196, 6.79], [2.917, 4.959, 3.862], [2.979, 3.093, 0.641], [4.404, 1.966, 4.178], [2.21, 1.203, 2.358], [0.111, 8.961, 9.872], [8.185, 4.746, 4.252], [5.293, 9.14, 1.435], [7.495, 6.55, 0.872], [7.809, 3.923, 7.204], [1.307, 2.92, 9.353], [3.709, 9.494, 4.929], [10.51, 9.045, 5.931], [2.296, 7.16, 5.182], [4.787, 6.481, 5.068], [5.83, 3.759, 9.226], [7.382, 3.848, 1.655], [1.425, 7.678, 7.746], [3.854, 6.789, 7.387], [4.574, 1.215, 1.31], [8.479, 4.987, 9.811], [9.298, 1.896, 8.733], [5.711, 4.221, 4.552], [4.96, 0.231, 6.531], [2.452, 10.479, 8.103], [2.89, 4.884, 9.447], [10.025, 6.661, 0.391], [4.499, 9.923, 9.778]], "Si": [[8.561, 0.503, 1.088], [0.137, 5.759, 1.519], [5.362, 1.341, 7.638], [0.17, 5.044, 6.676], [7.31, 0.356, 4.16], [6.254, 4.087, 7.688], [5.14, 9.697, 5.65], [6.651, 5.311, 1.583], [2.562, 7.784, 1.745], [9.328, 9.061, 10.097], [3.442, 6.416, 4.167], [3.283, 0.177, 9.362], [5.443, 6.892, 6.557], [8.582, 6.434, 10.498], [10.171, 10.448, 5.155], [4.583, 8.674, 0.032], [0.537, 2.197, 5.708], [2.009, 3.918, 10.449], [2.369, 6.794, 6.797], [3.013, 1.448, 0.937], [6.697, 5.479, 4.444], [5.616, 2.664, 5.007], [9.48, 5.754, 3.978], [8.104, 0.907, 9.221]], "Y": [[5.84, 2.644, 0.251], [9.047, 2.843, 2.916], [2.935, 3.15, 7.774], [0.593, 10.649, 1.416], [0.545, 9.838, 7.812], [1.122, 6.892, 9.839], [8.44, 6.105, 7.468], [2.48, 2.941, 3.699], [6.543, 9.296, 8.633], [4.145, 10.457, 3.037], [7.406, 8.722, 2.421], [9.995, 3.281, 10.219], [4.828, 5.878, 9.681], [0.409, 8.001, 4.076], [8.571, 1.94, 6.585]]}}, "run_times": ["melt and quench on the learned potential PET-MAD-S 1.6 (with VASP's single points, to correct its pressure), 6 runs (100 atoms): 6,343 to 9,828 s each on 4 vCPUs (AMD EPYC).", "r²SCAN+rVV10 relaxation in VASP, 6 runs (100 atoms): 350 to 735 s each on 16 vCPUs (AMD EPYC, Intel Xeon).", "r²SCAN response to a field in VASP, 4 runs (100 atoms): 838 to 1,908 s each on 16 vCPUs (AMD EPYC, Intel Xeon).", "r²SCAN+rVV10 force constants in VASP, 4 runs (100 atoms): 609 to 741 s each on 16 vCPUs (AMD EPYC).", "r²SCAN+rVV10 elastic constants in VASP, 6 runs (100 atoms): 901 to 1,530 s each on 16 vCPUs (AMD EPYC, Intel Xeon).", "HSE06 levels in VASP, 4 runs (100 atoms): 186 to 265 s each on 16 vCPUs (AMD EPYC).", "r²SCAN optical spectrum in VASP, 4 runs (100 atoms): 461 to 823 s each on 16 vCPUs (AMD EPYC, Intel Xeon)."]}